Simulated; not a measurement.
{"formula": "BaTiO3", "space_group": "Pm-3m", "property": "orbital make-up of the electronic states", "method": {"name": "r²SCAN, with Löwdin's projections of the states", "program": "our DFT code", "known_error": "In our tests on 61 crystals, our DFT code and VASP agreed within 0.05 eV on a centre and 1 point on a share nine times in ten, but another choice of orbitals often changes a share by 10 to 60% of itself, and typically moves a centre by 0.1 eV, or by 0.3 for an early metal's d and 0.7 for a metal's p."}, "notes": ["Our DFT code projects the states on free atoms' orbitals, made orthogonal by Löwdin's method, and our own script averages over energy, so counts and shares are approximate.", "A shell's centre is the mean energy of the middle 80% of its filled states, over all its element's atoms, and its marks are the means around their 10% and 90% points. Its count includes its share of the bonds, so a formally empty shell has one too.", "What a shell has below the lowest energy that is counted, as in the 2s bands of N, O and F, is left out, so its count can be short.", "Energies are from the valence-band top, and states are counted down to −12 eV, or −17 for Ba 5p. A shell may have gaps between its marks, so its centre is a mean and needn't be a level. Weight in a distant band can pull a mark far out, and the centre too.", "The shares of the highest filled and the lowest empty state are means over any states that are degenerate with them. Those within 0.3 eV can differ, since a flatter band nearby can outweigh that state.", "The rest of the states lies in shells that aren't named, such as most elements' outer s, or in no orbital, as between the atoms. Most metals' empty p shells aren't projected on, so their neighbours' counts and shares take in part of that weight.", "The empty d shell of Ba is projected on for the shares, and not for the counts.", "The d shell of Ba is wide enough to take in part of the neighbours' states, so its weight in the filled states can be too high.", "These states are calculated without spin–orbit coupling, which would split Ba 5p.", "The remaining notes are on the crystal's structure and ground state.", "A measured crystal that otherwise matches it is reported with a distortion to a lower symmetry, which the calculated one lacks.", "The crystal lies 9 meV per atom above another structure of this formula, a measured one (COD 9016624) in space group R3m.", "A real form can lie above another if it is made at high pressure or temperature. DFT can also misrank two forms, as r²SCAN puts rutile above anatase, and hcp Co above bcc.", "The gap in r²SCAN is typically 20 to 30% too narrow, by our tests."], "structure": {"cell": {"a": 3.994}, "sites": [["Ba", "1a", 0, 0, 0], ["Ti", "1b", 0.5, 0.5, 0.5], ["O", "3c", 0, 0.5, 0.5]], "relaxed_in": "r²SCAN", "starting_structure": "a guess, made by putting other elements into a known structure and scaling its cell"}, "values": {"filled_shells": {"Ba 5p": {"electrons_per_atom": 5.9, "centre_eV": -9.98, "lower_mark_eV": -10.4, "upper_mark_eV": -7.9}, "Ti 3d": {"electrons_per_atom": 2.0, "centre_eV": -2.95, "lower_mark_eV": -4.2, "upper_mark_eV": -1.5}, "O 2p": {"electrons_per_atom": 5.1, "centre_eV": -1.99, "lower_mark_eV": -3.8, "upper_mark_eV": -0.5}}, "shares_within_0.3_eV_of_the_valence_band_top_percent": {"O 2p": 96, "Ba 5d": 2, "the rest": 2}, "shares_within_0.3_eV_of_the_conduction_band_bottom_percent": {"Ti 3d": 94, "O 2p": 3, "Ba 5d": 2}, "shares_of_the_highest_filled_state_percent": {"O 2p": 99, "the rest": 1}, "shares_of_the_lowest_empty_state_percent": {"Ti 3d": 96, "Ba 5d": 4}}, "ground_state": {"method": "r²SCAN", "program": "our DFT code", "energy_above_hull_meV_per_atom": 9, "magnetic_order": "none"}, "notes_on_the_results": {"notes": ["The highest energy at which Ba 5p holds most of the states is −9.59 eV, and the next band begins 5.05 eV above that.", "The remaining notes are on the crystal's structure and ground state.", "The crystal's relaxation began in space group Pnma with 20 atoms in the primitive cell, and ended within 0.03 Å of the higher symmetry of space group Pm-3m."]}, "run_times": {"this_property": ["Our DFT code, r²SCAN single point with density of states, 2 runs (5 atoms, 7×7×7 k-mesh, 14×14×14 k-mesh for the density of states): 6 s each on 4 vCPUs (AMD EPYC).", "Of these, the runs added for the analysis of the shells (methods run: r²SCAN) used 24 vCPU-seconds.", "Of these, the runs added for the analysis of the band edges (methods run: r²SCAN) used 24 vCPU-seconds.", "A calculation may also rest on runs that weren't added for it."]}}